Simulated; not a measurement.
{"formula": "ZnF6", "space_group": "P-1", "property": "Bader charges", "method": {"name": "r²SCAN+rVV10, with Bader's analysis of the density", "program": "our DFT code", "known_error": "In our tests on over 100 crystals, our DFT code's and VASP's mean charges of an element differed by 0.01 e in the median, and by about 0.3 e at most, in perchlorates, where our DFT code's match a calculation with all the electrons."}, "notes": ["Sites are numbered by element in the order of the structure's list, and are given only where an element's atoms differ by 0.05 e or more.", "A Bader charge is not an oxidation state: in a salt it's usually smaller, and in an alloy it also counts how the atoms share the space.", "Our own script averages the atoms' charges, and gives any maximum of the density on a bond between two like atoms of a non-metal or metalloid to those atoms.", "The remaining notes are on the crystal's structure and ground state.", "The gap of a halide in r²SCAN+rVV10 is typically 25 to 35% too narrow, by our tests."], "structure": {"cell": {"a": 2.973, "b": 5.263, "c": 5.684, "alpha": 98.42, "beta": 95.73, "gamma": 88.01}, "sites": [["Zn", "1a", 0, 0, 0], ["F", "2i", 0.0073, 0.6518, 0.2012], ["F", "2i", 0.2021, 0.7259, 0.4423], ["F", "2i", 0.4742, 0.839, 0.812]], "relaxed_in": "r²SCAN+rVV10", "starting_structure": "a calculated one from the Alexandria database"}, "values": {"mean_charges_e": {"Zn": 1.51, "F": -0.25}, "charges_of_unlike_sites_e": {"F1": -0.09, "F2": 0.03, "F3": -0.69}, "mean_basin_volumes_Å3": {"Zn": 9.1, "F": 13.1}}, "ground_state": {"method": "r²SCAN+rVV10", "program": "our DFT code", "energy_above_hull_meV_per_atom": 125, "magnetic_order": "none"}, "run_times": {"this_property": ["Our DFT code, r²SCAN+rVV10 single point with Bader charges (7 atoms, 448 k-points): 8 s on 16 vCPUs (AMD EPYC)."]}}